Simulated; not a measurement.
{"material": "amorphous Sb₂₃As₁₆Te₆₁", "family": "chalcogenide glasses", "design": {"Ge": 0, "As": 16, "Sb": 23, "Si": 0, "Ga": 0, "chalcogens": {"Te": 100}}, "nominal_atomic_percent": {"Sb": 23, "As": 16, "Te": 61.0}, "method": "One small cell of this glass, which a learned potential quenched from the melt. r²SCAN-D3 in the DFT code relaxed the atoms without spin, in a cell whose volume the potential had set, and HSE06 was run on the result. A gap lies between a cell's highest filled and lowest empty levels at Γ. The gap without tail states leaves about four orbitals per hundred atoms out of each band. The formation energy is from the elements' crystals, with no correction. The quench is many orders of magnitude faster than any real melt's, and the glass has no hydrogen or pores, so a deposited film may be denser or lighter. This composition may crystallise or unmix when it is really melted. In tests r²SCAN-D3 lowered the potential's resting cells by 20 to 75 meV/atom, so the potential's structures are approximate. No glass with Sb and without Ge was compared with measurements. In such selenides this potential has given Sb four Se at 2.72 Å, where measured Ge–Ga–Sb–Se glasses have three at 2.58 Å, so this network may be its artefact.", "check_against_measurements": "None of these values has been checked against measurements.", "atoms_in_the_cell": {"As": 13, "Sb": 19, "Te": 50}, "shows_crystalline_order": false, "formation_energy_ev_per_atom": 0.034, "r2scan_gap_ev": 0.282, "r2scan_gap_without_tail_states_ev": 0.909, "hse06_gap_ev": 0.421, "hse06_gap_without_tail_states_ev": 1.187, "relaxation": {"converged": true, "steps": 9, "energy_change_ev": -2.068, "largest_force_left_ev_per_angstrom": 0.067}, "structure_from_the_learned_potential": {"cubic_cell_side_angstrom": 13.996, "positions_angstrom": {"As": [[11.745, 11.183, 8.706], [9.91, 7.977, 13.068], [10.126, 5.197, 9.039], [11.392, 3.068, 9.015], [13.743, 0.549, 9.894], [8.829, 12.329, 6.164], [11.695, 3.024, 11.521], [12.718, 9.78, 1.424], [10.435, 10.523, 2.123], [5.441, 12.593, 10.637], [11.698, 13.282, 1.22], [3.339, 4.762, 12.712], [8.427, 13.007, 3.795]], "Sb": [[2.712, 13.691, 7.261], [5.959, 0.001, 4.154], [8.024, 5.548, 4.653], [3.69, 12.921, 0.636], [9.787, 1.298, 4.081], [11.297, 5.635, 2.88], [0.629, 2.509, 5.019], [3.64, 8.564, 11.351], [0.827, 5.233, 1.689], [0.315, 10.232, 8.58], [7.65, 1.864, 7.919], [6.173, 5.441, 10.344], [6.915, 9.46, 8.844], [4.238, 6.331, 6.319], [9.964, 8.668, 6.225], [13.864, 11.763, 12.597], [1.31, 2.947, 9.819], [12.241, 6.925, 9.626], [5.914, 1.219, 11.608]], "Te": [[13.55, 4.07, 7.869], [6.816, 2.935, 5.057], [3.244, 7.12, 13.878], [5.537, 11.317, 13.069], [6.949, 6.387, 7.275], [3.007, 2.42, 6.565], [0.384, 8.937, 11.056], [10.037, 1.288, 0.672], [9.639, 10.558, 13.611], [8.638, 1.293, 10.595], [7.943, 13.454, 0.201], [9.459, 8.239, 3.374], [2.042, 12.543, 4.721], [7.88, 11.901, 10.028], [2.794, 0.877, 12.388], [1.72, 12.768, 10.598], [10.674, 4.762, 5.563], [12.722, 3.327, 1.849], [13.788, 13.888, 7.344], [5.924, 4.283, 13.003], [13.727, 0.353, 13.886], [4.98, 3.868, 2.866], [5.242, 6.61, 3.538], [11.509, 12.827, 10.754], [13.302, 7.911, 7.188], [1.874, 10.734, 0.44], [4.683, 11.408, 3.215], [10.268, 0.778, 6.899], [2.198, 8.461, 3.282], [3.463, 6.214, 9.693], [12.253, 7.415, 0.254], [5.026, 2.614, 9.301], [6.169, 13.489, 7.174], [7.962, 7.057, 0.689], [2.149, 0.831, 3.093], [9.824, 4.909, 11.644], [4.168, 10.289, 8.626], [13.916, 4.41, 11.831], [8.992, 4.576, 1.58], [6.595, 8.149, 11.569], [12.271, 13.889, 3.701], [13.587, 9.187, 3.864], [2.637, 3.181, 0.807], [1.34, 5.204, 4.459], [6.403, 9.875, 1.648], [3.344, 9.008, 6.057], [11.22, 11.097, 5.507], [7.381, 9.965, 5.874], [10.342, 9.129, 9.644], [6.035, 1.219, 1.338]]}}, "structure_relaxed_by_dft": {"cubic_cell_side_angstrom": 13.996, "positions_angstrom": {"As": [[11.69, 10.861, 8.673], [9.885, 7.995, 12.893], [10.111, 5.139, 9.095], [11.393, 2.993, 9.229], [13.738, 0.405, 10.093], [8.543, 12.646, 6.457], [11.717, 3.028, 11.757], [12.741, 9.676, 1.246], [10.553, 10.49, 2.079], [5.649, 12.824, 10.642], [11.764, 13.248, 1.138], [3.216, 4.805, 12.725], [8.4, 12.985, 3.977]], "Sb": [[2.619, 13.793, 7.39], [5.915, 13.971, 3.937], [8.096, 5.544, 4.622], [3.701, 12.943, 0.691], [9.693, 1.355, 3.949], [11.543, 5.841, 2.985], [0.433, 2.431, 4.987], [3.582, 8.689, 11.214], [0.642, 5.198, 1.82], [0.254, 10.046, 8.2], [7.632, 2.197, 7.895], [6.153, 5.479, 10.482], [6.966, 9.41, 8.937], [4.369, 6.342, 5.763], [9.87, 8.996, 6.111], [13.947, 11.641, 12.719], [1.395, 2.932, 10.013], [12.362, 6.622, 9.524], [6.373, 1.313, 11.604]], "Te": [[13.589, 4.0, 8.077], [6.96, 2.975, 4.91], [2.711, 7.185, 13.659], [5.487, 11.53, 12.978], [6.925, 6.451, 7.073], [2.891, 2.413, 6.541], [0.541, 8.984, 10.758], [10.115, 1.063, 0.304], [9.574, 10.516, 13.648], [8.911, 1.22, 10.333], [7.88, 13.309, 0.02], [9.561, 8.325, 3.326], [1.877, 12.565, 4.883], [8.006, 11.774, 10.138], [2.762, 0.918, 12.409], [1.878, 12.784, 10.856], [10.729, 5.026, 5.62], [12.717, 3.173, 2.209], [13.77, 13.859, 7.541], [5.783, 4.578, 13.179], [13.83, 0.315, 13.848], [4.692, 3.536, 3.075], [5.239, 6.498, 2.969], [11.6, 12.725, 10.521], [13.118, 7.733, 7.017], [1.99, 10.655, 0.439], [4.641, 11.373, 3.104], [10.21, 1.199, 6.734], [2.104, 8.283, 3.249], [3.507, 6.236, 9.764], [12.242, 7.444, 13.87], [4.997, 2.684, 9.496], [6.188, 13.814, 7.297], [8.057, 6.974, 0.633], [1.952, 0.699, 3.182], [9.89, 4.947, 11.782], [4.271, 10.239, 8.563], [13.964, 4.356, 12.022], [9.375, 4.709, 1.479], [6.535, 8.201, 11.65], [12.178, 13.823, 3.698], [13.425, 8.91, 3.678], [2.641, 3.342, 0.923], [1.25, 5.14, 4.562], [6.247, 9.437, 2.081], [3.296, 8.975, 5.934], [11.299, 11.438, 5.891], [7.284, 10.282, 5.978], [10.453, 8.902, 9.985], [6.161, 1.187, 1.321]]}}, "run_times": ["a learned potential's quench at 0.5 K/ps in LAMMPS, 4 melts to a run, 4 runs (400 atoms): 5,349 to 6,438 s each on 4 vCPUs (AMD EPYC).", "a learned potential's quench of 6 small cells in LAMMPS (82 atoms): 250 s on 4 vCPUs (AMD EPYC).", "r²SCAN-D3 relaxation, 6 runs (82 atoms): 248 to 708 s each on 16 vCPUs (AMD EPYC, Intel Xeon).", "r²SCAN-D3 single point, 6 runs (82 atoms): 13 to 23 s each on 16 vCPUs (AMD EPYC, Intel Xeon).", "HSE06 single point, 6 runs (82 atoms): 27 to 45 s each on 16 vCPUs (AMD EPYC)."]}